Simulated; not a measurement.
{"formula": "VCo4Zn3", "space_group": "I4/mmm", "property": "relaxed structure and formation energy", "method": {"name": "r²SCAN", "program": "dft", "known_error": "On magnetic metals in our tests, it missed measured formation enthalpies by 0.08 eV per atom and volumes by 2% on average. Its competing phases and elements may have used any of our builds. Put on one zero, their energies agreed within 0.13 meV per atom in nine of ten, but about one magnetic run in fifty ended in another state."}, "notes": ["A learned potential took the relaxation's first steps, and DFT finished it. No distortion of lower symmetry was looked for, except any that an order of spins or orbitals brings, so the crystal may be unstable against one.", "The hull is built from a list of measured and predicted phases of these elements, in the same method. Most of those were relaxed by a learned potential and then loosely by DFT, which in a few left the potential's cell as it was.", "In our tests the cohesive energies of 22 transition metals missed by 0.4 eV per atom on average, and a compound carries its elements' errors in proportion.", "The states at the Fermi level are averaged over about 0.1 eV.", "A label such as Zn1 counts that element's sites, in the structure's order.", "The formation energy is relative to bcc V, ferromagnetic fcc Co (lower in r²SCAN than its usual form) and hcp Zn.", "Our list of phases has no other structure of this formula, so none was compared.", "r²SCAN puts the magnetic metals Cr, Fe and Co too low in energy beside many of their compounds, so one that has been made can seem unstable, most of all where that element is among its competing phases. In our tests, the formation energies of CoSb, Co₂P, Zr₂Co, HfCo₂, FeGe, FeSi and Cr₃Si lay about 0.1 to 0.2 eV per atom above measured ones, but those of Pt's alloys with Cr or Fe (CrPt₃, FePt, FePt₃ and Fe₃Pt) lay about as far below.", "r²SCAN can give a metal moments that are too large, or that the real one lacks, and can choose the wrong order."], "caution": "Some of these results are doubtful; see the notes after them.", "values": {"formation_energy_eV_per_atom": -0.04, "energy_above_hull_meV_per_atom": 67, "cohesive_energy_eV_per_atom": 3.54, "band_gap_eV": 0.0, "states_at_fermi_level_per_eV_per_atom": 0.42, "unenhanced_sommerfeld_coefficient_mJ_per_K2_per_mol_of_atoms": 0.98, "density_g_per_cm3": 8.54, "volume_Å3_per_atom": 11.74, "magnetic_order": "antiferromagnetic", "kind_of_order_is_decided_in_this_method": true, "net_moment_μB_per_formula_unit": 0.0, "dimensions_of_bonding": 3, "is_polar": false, "nearest_neighbours_Å": {"Co–Zn": 2.46, "V–Co": 2.46}, "neighbours": {"V": "8 Co at 2.46 Å and 6 Zn (2 at 2.86 and 4 at 2.87 Å)", "Co": "2 V at 2.46 Å, 6 Zn (2 at 2.46, 2 at 2.49 and 2 at 2.50 Å) and 6 Co (1 at 2.79, 4 at 2.87 and 1 at 2.92 Å)", "Zn1": "8 Co at 2.46 Å, 2 Zn at 2.84 Å and 4 V at 2.87 Å", "Zn2": "8 Co (4 at 2.49 and 4 at 2.50 Å), 5 Zn (1 at 2.84 and 4 at 2.87 Å) and 1 V at 2.86 Å"}, "lowest_mixture_of_other_formulas": [{"formula": "VCo2Zn", "space_group": "Fm-3m", "share_of_atoms": 0.5, "formation_energy_eV_per_atom": -0.155, "structure_is_from": "the Materials Project"}, {"formula": "Co2Zn3", "space_group": "P4_132", "share_of_atoms": 0.417, "formation_energy_eV_per_atom": -0.069, "structure_is_from": "our own calculations"}, {"formula": "Co", "share_of_atoms": 0.083}], "energy_above_that_mixture_meV_per_atom": 67}, "structure": {"cell": {"a": 4.058, "c": 11.406}, "sites": [["V", "2a", 0, 0, 0], ["Co", "8g", 0, 0.5, 0.1221], ["Zn", "2b", 0, 0, 0.5], ["Zn", "4e", 0, 0, 0.2507]], "relaxed_in": "r²SCAN", "before_relaxation": {"source": "a calculated one from the Alexandria database", "space_group": "I4/mmm", "cell": {"a": 4.034, "c": 11.547}, "sites": [["V", "2a", 0, 0, 0], ["Co", "8g", 0, 0.5, 0.1219], ["Zn", "2b", 0, 0, 0.5], ["Zn", "4e", 0, 0, 0.2504]]}}, "notes_on_the_results": {"notes": ["In its magnetic order, a distortion strains the crystal by up to 2.1%, which is averaged out in the structure that is given."]}, "run_times": {"relaxation_and_ground_state": ["The learned potential PET-OMat, first guess at the structure, which DFT may not use (8 atoms): 7 s on 4 vCPUs (AMD EPYC).", "r²SCAN single point, 22 runs: from 7 s (8 atoms, 512 k-points, light settings) to 50 s (8 atoms, 1,200 k-points, spin-polarised) on 4 vCPUs (AMD EPYC), summing to 10 min.", "r²SCAN single point, 8 runs (16 atoms): from 14 s (256 k-points, spin-polarised, light settings) to 33 s (600 k-points, spin-polarised) on 16 vCPUs (AMD EPYC), summing to 2.5 min.", "r²SCAN relaxation (8 atoms, 400 k-points, 6 steps): 16 s on 4 vCPUs (AMD EPYC).", "r²SCAN relaxation, 4 runs (spin-polarised): from 15 s (8 atoms, 400 k-points, 6 steps) to 27 s (16 atoms, 200 k-points, 5 steps) on 16 vCPUs (AMD EPYC), summing to 79 s.", "r²SCAN single point (8 atoms, 512 k-points, spin-polarised, light settings): 46 s on 4 vCPUs (AMD EPYC).", "r²SCAN single point with band energies (16 atoms, 600 k-points, bands at 207 k-points, spin-polarised): 61 s on 16 vCPUs (AMD EPYC).", "Together these used 2.0 vCPU-hours."]}}